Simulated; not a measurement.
{"formula": "BaLa2Mg", "space_group": "P4mm", "property": "orbital make-up of the electronic states", "method": {"name": "r²SCAN, with Löwdin's projections of the states", "program": "our DFT code", "known_error": "In our tests on 61 crystals, our DFT code and VASP agreed within 0.05 eV on a centre and 1 point on a share nine times in ten, but another choice of orbitals often changes a share by 10 to 60% of itself, and typically moves a centre by 0.1 eV, or by 0.3 for an early metal's d and 0.7 for a metal's p."}, "notes": ["Our DFT code projects the states on free atoms' orbitals, made orthogonal by Löwdin's method, and our own script averages over energy, so counts and shares are approximate.", "The remaining notes are on the crystal's structure and ground state.", "r²SCAN can give a metal moments that are too large, or that the real one lacks, and can choose the wrong order."], "values": {"filled_shells": null, "shares_at_the_fermi_level_percent": null}, "structure": {"cell": {"a": 4.007, "c": 10.041}, "sites": [["Ba", "1a", 0, 0, 0], ["La", "1a", 0, 0, 0.4379], ["La", "1b", 0.5, 0.5, 0.6688], ["Mg", "1b", 0.5, 0.5, 0.2461]], "relaxed_in": "r²SCAN", "starting_structure": "a calculated one from the Alexandria database"}, "ground_state": {"method": "r²SCAN", "program": "our DFT code", "energy_above_hull_meV_per_atom": 79, "magnetic_order": "ferromagnetic"}, "notes_on_the_results": {"notes": ["A run for this analysis departs from the ground state's: a moment differs by 0.42 μB. So one of the two isn't converged, or they are in different states. For that reason its figures, which follow, don't count as the crystal's values. Filled states per atom, of the shells that this analysis covers, with their centre, and in brackets their mean energies around the 10% and the 90% mark: Ba 5p, 6.0 electrons at −14.27 eV (−14.59 to −14.03); La 5d, 2.5 electrons at −0.76 eV (−1.89 to −0.12); La 4f, 0.1 electrons at −0.50 eV (−1.25 to −0.06). Energies are from the Fermi level, and states are counted down to −12 eV, or −17 for Ba 5p and La 5d. A shell may have gaps between its marks, and a little weight in a distant band can pull either one far out. The d shell of La is wide enough to take in part of its neighbours' states, so its count can be too high. The f shell of La is empty in the free atom, so what is counted in it is mixed in from other states, and depends much on the projection.", "A run for this analysis departs from the ground state's: a moment differs by 0.42 μB. So one of the two isn't converged, or they are in different states. For that reason its figures, which follow, don't count as the crystal's values. States at the Fermi level, per eV and per atom of each element: Ba 5d 0.674, La 5d 1.075 and La 4f 0.085. So the states there are 19% Ba 5d, 60% La 5d, 5% La 4f and 16% in other orbitals. The d shells of Ba and La are wide enough to take in part of their neighbours' states, so their shares can be too high. The f shell of La is empty in the free atom, so its share depends much on the projection. All the states, of both spins, per eV and atom: 0.894 at the Fermi level. Below it they average 1.351 over 0.3 eV and 1.198 over 1.5 eV, and above it 1.126 and 1.550. Averaged over about 0.1 eV, the curve that gives those means has 1.470 at its own Fermi level, so the figures at the Fermi level depend much on how the states are smeared and sampled. Within 1.5 eV of the Fermi level, and averaged over about 0.1 eV, that density is highest (2.63) at the upper end of that range. It is lowest (0.59) at −1.35 eV."]}, "run_times": {"this_property": ["Our DFT code, r²SCAN single point with density of states, 6 runs (4 atoms, 1,792-point k-mesh for the density of states, spin-polarised): from 98 s (324 k-points) to 2.4 min (1,014 k-points) on 16 vCPUs (Intel Xeon), summing to 12 min.", "Of these, the runs added for the analysis of the shells (methods run: r²SCAN) used 86 vCPU-minutes.", "Of these, the runs added for the analysis of the Fermi level (methods run: r²SCAN) used 1.8 vCPU-hours.", "A calculation may also rest on runs that weren't added for it."]}}